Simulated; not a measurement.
{"formula": "Ba2SrPd2", "space_group": "Immm", "property": "relaxed structure and formation energy", "method": {"name": "r²SCAN", "program": "dft", "known_error": "On alloys and other crystals with few anions or none in our tests, it missed measured formation enthalpies by 0.05 eV per atom and volumes by 1.5% on average. Its competing phases and elements may have used any of our builds. Put on one zero, their energies agreed within 0.13 meV per atom in nine of ten, but about one magnetic run in fifty ended in another state."}, "notes": ["A learned potential took the relaxation's first steps, and DFT finished it. No distortion of lower symmetry was looked for, except any that an order of spins or orbitals brings, so the crystal may be unstable against one.", "The hull is built from a list of measured and predicted phases of these elements, in the same method. Most of those were relaxed by a learned potential and then loosely by DFT, which in a few left the potential's cell as it was.", "In our tests the cohesive energies of 22 transition metals missed by 0.4 eV per atom on average, and a compound carries its elements' errors in proportion.", "The states at the Fermi level are averaged over about 0.1 eV.", "The formation energy is relative to bcc Ba, fcc Sr (ferromagnetic in r²SCAN, unlike the real metal; the moments lower that metal by about 8 meV per Sr atom) and fcc Pd (ferromagnetic in r²SCAN, unlike the real metal; the moments lower that metal by about 10 meV per Pd atom).", "Our list of phases has no other structure of this formula, so none was compared."], "structure": {"cell": {"a": 4.342, "b": 7.386, "c": 11.045}, "sites": [["Ba", "4i", 0, 0, 0.3192], ["Sr", "2b", 0, 0.5, 0.5], ["Pd", "4g", 0, 0.31, 0]], "relaxed_in": "r²SCAN", "before_relaxation": {"source": "a calculated one from the Alexandria database", "space_group": "Immm", "cell": {"a": 4.428, "b": 7.357, "c": 10.958}, "sites": [["Ba", "4i", 0, 0, 0.3149], ["Sr", "2b", 0, 0.5, 0.5], ["Pd", "4g", 0, 0.3067, 0]]}}, "values": {"formation_energy_eV_per_atom": -0.457, "energy_above_hull_meV_per_atom": 60, "cohesive_energy_eV_per_atom": 3.27, "band_gap_eV": 0.0, "states_at_fermi_level_per_eV_per_atom": 0.51, "unenhanced_sommerfeld_coefficient_mJ_per_K2_per_mol_of_atoms": 1.21, "density_g_per_cm3": 5.39, "volume_Å3_per_atom": 35.41, "magnetic_order": "none", "dimensions_of_bonding": 3, "is_polar": false, "nearest_neighbours_Å": {"Pd–Pd": 2.81, "Sr–Pd": 3.16, "Ba–Pd": 3.27}, "neighbours": {"Ba": "6 Pd (4 at 3.27 and 2 at 4.20 Å), 1 Ba at 3.99 Å and 4 Sr (2 at 4.14 and 2 at 4.20 Å)", "Sr": "4 Pd at 3.16 Å and 8 Ba (4 at 4.14 and 4 at 4.20 Å)", "Pd": "1 Pd at 2.81 Å, 2 Sr at 3.16 Å and 6 Ba (4 at 3.27 and 2 at 4.20 Å)"}, "lowest_mixture_of_other_formulas": [{"formula": "Ba2Pd", "space_group": "R3m", "share_of_atoms": 0.4, "formation_energy_eV_per_atom": -0.452, "structure_is_from": "OQMD"}, {"formula": "Sr3Pd2", "space_group": "R-3", "share_of_atoms": 0.333, "formation_energy_eV_per_atom": -0.538, "structure_is_by_analogy": true}, {"formula": "BaPd", "space_group": "P6_3/mmc", "share_of_atoms": 0.267, "formation_energy_eV_per_atom": -0.589, "structure_is_from": "the Materials Project"}], "energy_above_that_mixture_meV_per_atom": 60}, "notes_on_the_results": {"notes": ["No lower state came from starting with parallel spins."]}, "run_times": {"relaxation_and_ground_state": ["The learned potential PET-MAD, first guess at the structure, which DFT may not use (5 atoms): 9 s on 4 vCPUs (AMD EPYC).", "r²SCAN single point, 4 runs (5 atoms): from 7 s (192 k-points, light settings) to 15 s (192 k-points, spin-polarised, light settings) on 4 vCPUs (Intel Xeon), summing to 49 s.", "r²SCAN relaxation, 2 runs (5 atoms, 288 k-points): 18 s (3 steps) and 24 s (6 steps) on 4 vCPUs (Intel Xeon).", "r²SCAN relaxation (5 atoms, 540 k-points, 5 steps): 7 s on 16 vCPUs (AMD EPYC).", "r²SCAN single point with band energies (5 atoms, 288 k-points, bands at 228 k-points): 6 s on 16 vCPUs (AMD EPYC).", "Together these used 10 vCPU-minutes."]}}